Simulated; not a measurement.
{"formula": "HgCr2Se3S", "space_group": "Imm2", "property": "relaxed structure and formation energy", "method": {"name": "r²SCAN", "program": "dft", "known_error": "On compounds other than oxides and halides in our tests, it missed measured formation enthalpies by 0.06 eV per atom and volumes by 1.6% on average. Its competing phases and elements may have used any of our builds. Put on one zero, their energies agreed within 0.13 meV per atom in nine of ten, but about one magnetic run in fifty ended in another state."}, "notes": ["A learned potential took the relaxation's first steps, and DFT finished it. No distortion of lower symmetry was looked for, except any that an order of spins or orbitals brings, so the crystal may be unstable against one.", "The values with spin–orbit coupling rest on a further run, with no atom moved and the spins started along c. All the others leave it out.", "The hull is built from a list of measured and predicted phases of these elements, in the same method. Most of those were relaxed by a learned potential and then loosely by DFT, which in a few left the potential's cell as it was.", "In our tests the cohesive energies of 22 transition metals missed by 0.4 eV per atom on average, and a compound carries its elements' errors in proportion.", "A label such as Hg1 counts that element's sites, in the structure's order.", "Our list of phases has no other structure of this formula, so none was compared.", "The relaxed crystal is itself among the listed phases, one from the Materials Project.", "r²SCAN can choose the wrong magnetic order, or give one to a crystal that really has none."], "caution": "Some of these results are doubtful; see the notes after them.", "values": {"formation_energy_eV_per_atom": -0.732, "energy_above_hull_meV_per_atom": 9, "cohesive_energy_eV_per_atom": 3.3, "band_gap_eV": 0.1, "gap_is_direct": false, "least_direct_gap_eV": 0.2, "density_g_per_cm3": 6.23, "volume_Å3_per_atom": 21.83, "magnetic_order": "ferromagnetic", "kind_of_order_is_decided_in_this_method": true, "net_moment_μB_per_formula_unit": 6.0, "formation_energy_with_spin_orbit_eV_per_atom": -0.737, "band_gap_with_spin_orbit_eV": 0.0, "dimensions_of_bonding": 3, "is_polar": true, "nearest_neighbours_Å": {"Cr–S": 2.44, "Cr–Se": 2.54, "Hg–S": 2.55, "Hg–Se": 2.6}, "neighbours": {"Hg1": "2 S at 2.55 Å and 2 Se at 2.67 Å [HgS₂Se₂ tetrahedron, angles 102 to 117°]", "Hg2": "4 Se at 2.60 Å [HgSe₄ tetrahedron]", "Cr1": "1 S at 2.44 Å and 5 Se at 2.54 Å [CrSSe₅ octahedron, angles 81 to 99°]", "Cr2": "2 S at 2.45 Å and 4 Se at 2.55 Å [CrS₂Se₄ octahedron, angles 80 to 99°]", "Se1, Se2 and Se3": "3 Cr at 2.54 to 2.55 Å and 1 Hg at 2.60 to 2.67 Å", "S": "3 Cr (1 at 2.44 and 2 at 2.45 Å) and 1 Hg at 2.55 Å"}, "shortest_distances_of_other_pairs_Å": {"Cr–Cr": 3.66}, "lowest_mixture_of_other_formulas": [{"formula": "HgCr2Se4", "space_group": "Fd-3m", "share_of_atoms": 0.667, "formation_energy_eV_per_atom": -0.701, "structure_is_from": "the Materials Project"}, {"formula": "Cr2S3", "space_group": "R-3", "share_of_atoms": 0.238, "formation_energy_eV_per_atom": -1.044, "structure_is_from": "the Materials Project"}, {"formula": "HgSe", "space_group": "P3_221", "share_of_atoms": 0.095, "formation_energy_eV_per_atom": -0.261, "structure_is_from": "the Materials Project"}], "energy_above_that_mixture_meV_per_atom": 9}, "structure": {"cell": {"a": 7.576, "b": 7.541, "c": 10.701}, "sites": [["Hg", "2a", 0, 0, 0], ["Hg", "2b", 0, 0.5, 0.2237], ["Cr", "4c", 0.2517, 0, 0.3507], ["Cr", "4d", 0, 0.2571, 0.6051], ["Se", "4c", 0.2169, 0, 0.5866], ["Se", "4d", 0, 0.2219, 0.3676], ["Se", "4d", 0, 0.2749, 0.8426], ["S", "4c", 0.2869, 0, 0.1239]], "relaxed_in": "r²SCAN", "before_relaxation": {"source": "a calculated one from the Materials Project", "space_group": "Imm2", "cell": {"a": 7.601, "b": 7.643, "c": 10.782}, "sites": [["Hg", "2a", 0, 0, 0], ["Hg", "2b", 0, 0.5, 0.2377], ["Cr", "4c", 0.2502, 0, 0.36], ["Cr", "4d", 0, 0.259, 0.6148], ["Se", "4c", 0.2144, 0, 0.5962], ["Se", "4d", 0, 0.2193, 0.3797], ["Se", "4d", 0, 0.2805, 0.85], ["S", "4c", 0.2876, 0, 0.1342]]}}, "notes_on_the_results": {"notes": ["Through its 2 Se and 2 S, Hg1 shares corners with 12 Cr. Through its 4 Se, Hg2 shares corners with 12 Cr. Through its 5 Se and 1 S, Cr1 shares edges with 6 Cr, and corners with 6 Hg. Through its 4 Se and 2 S, Cr2 shares edges with 6 Cr, and corners with 6 Hg.", "The formation energy is relative to solid Hg, antiferromagnetic bcc Cr, trigonal Se and orthorhombic S₈.", "The HgSe in the mixture lies 5 meV per atom below its usual form, which is in space group F-43m (COD 9000047).", "The gap depends on the magnetic order: on the k-points of the final runs in r²SCAN, an order with opposed spins at +11.5 meV per Cr has a gap of about 0.8 eV, where the given order has none.", "The band gap runs from the top of the valence bands at Γ in the majority spin to the bottom of the conduction bands at Γ in the other. The least direct gap within one spin lies at Γ.", "With spin–orbit coupling any gap is at most 0.02 eV.", "Calculated moments can open a gap as narrow as this crystal's in one that is really a metal, as r²SCAN's do in TaSe₂, though a real gap may also be wider."]}, "run_times": {"relaxation_and_ground_state": ["r²SCAN single point, 2 runs (14 atoms): 31 s (3×3×3 k-mesh, spin-polarised) and 39 s (144 k-points, light settings) on 4 vCPUs (Intel Xeon).", "r²SCAN single point, 17 runs (spin-polarised): from 16 s (14 atoms, 192 k-points, light settings) to 2.6 min (28 atoms, 192 k-points) on 16 vCPUs, summing to 13 min.", "r²SCAN relaxation, 2 runs (spin-polarised): 30 s (14 atoms, 5×5×5 k-mesh, 5 steps) and 68 s (28 atoms, 32 k-points, 4 steps) on 16 vCPUs (Intel Xeon).", "r²SCAN single point with band energies, 4 runs (14 atoms, spin-polarised): from 23 s (108 k-points, bands at 14 k-points) to 2.3 min (384 k-points, bands at 154 k-points) on 16 vCPUs (Intel Xeon), summing to 4.2 min.", "r²SCAN+SOC single point with band energies (14 atoms, 108 k-points, bands at 14 k-points): 53 s on 16 vCPUs (Intel Xeon).", "Together these used 5.4 vCPU-hours."]}}